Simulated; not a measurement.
{"formula": "Y3In3TiSe8", "space_group": "R-3m", "property": "Bader charges", "method": {"name": "r²SCAN+rVV10, with Bader's analysis of the density", "program": "our DFT code", "known_error": "In our tests on over 100 crystals, our DFT code's and VASP's mean charges of an element differed by 0.01 e in the median, and by about 0.3 e at most, in perchlorates, where our DFT code's match a calculation with all the electrons."}, "notes": ["Sites are numbered by element in the order of the structure's list, and are given only where an element's atoms differ by 0.05 e or more.", "A Bader charge is not an oxidation state: in a salt it's usually smaller, and in an alloy it also counts how the atoms share the space.", "Our own script averages the atoms' charges, and gives any maximum of the density on a bond between two like atoms of a non-metal or metalloid to those atoms.", "Electrons between the atoms, as in an electride, count as an atom's unless the density has a maximum there."], "caution": "The crystal's structure or ground state is in some doubt; see the notes after the results.", "structure": {"cell": {"a": 8, "c": 22.684}, "sites": [["Y", "9d", 0.5, 0, 0.5], ["In", "9e", 0.5, 0, 0], ["Ti", "3b", 0, 0, 0.5], ["Se", "6c", 0, 0, 0.2384], ["Se", "18h", 0.1536, 0.8464, 0.5679]], "relaxed_in": "r²SCAN+rVV10", "starting_structure": "a calculated one from the Alexandria database"}, "values": {"mean_charges_e": {"Y": 1.92, "In": 0.7, "Ti": 1.74, "Se": -1.2}, "charges_of_unlike_sites_e": {"Se1": -1.28, "Se2": -1.17}, "mean_basin_volumes_Å3": {"Y": 15.2, "In": 27.7, "Ti": 10.3, "Se": 34.0}}, "ground_state": {"method": "r²SCAN+rVV10", "program": "our DFT code", "energy_above_hull_meV_per_atom": 70, "magnetic_order": "none"}, "notes_on_the_results": {"notes": ["The remaining notes are on the crystal's structure and ground state.", "The ground state's bands, in r²SCAN+rVV10, touch or overlap only slightly, and that functional can close a real gap."]}, "run_times": {"this_property": ["Our DFT code, r²SCAN+rVV10 single point with Bader charges (15 atoms, 100 k-points): 46 s on 4 vCPUs (AMD EPYC)."]}}